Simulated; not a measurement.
{"molecule": "InH2(OSiMe3)", "what": "The cross section and rate for the ionisation of dihydrido(trimethylsiloxo)indium by electrons, with its polarisability, in the gas", "formula": "C3H11InOSi", "ligands": {"OSiMe3": "trimethylsiloxo"}, "about": "Each species is calculated as one molecule in vacuum, in its lowest form found. Molecules are chosen to fill series, and some have never been made.", "series": ["The ions of MH2(OSiMe3), in the gas", "The ions of In(OSiMe3)X2, in the gas", "The ions of InH2X, in the gas"], "method": {"structure": "The lowest form found of the neutral, a singlet, from starts that the learned potential OrbMol-v2 proposed. It was relaxed in ωB97X-D3(BJ), in PySCF.", "cross_section": "The binary-encounter-Bethe (BEB) model of Kim and Rudd (Phys. Rev. A 50, 3954), a formula with no fitted constant, on the binding and kinetic energies of Hartree–Fock orbitals from PySCF 2.15.1. Those are in def2-TZVP. The level with the largest share (94%) of the orbital that ωB97X-D3(BJ)'s ion lacks is moved to ωB97M-V's vertical ionisation energy, as is any that lies above that, and the others keep Hartree–Fock's energies, which are often too deep. The rates depend strongly on those levels, so they're rougher than the peak. It's the total over all the ions that a collision gives, but leaves out excitation followed by autoionisation. Orbitals of like energies are listed together. Atoms beyond Ne have that basis uncontracted, and SBKJC core potentials, after Huo and Kim (Chem. Phys. Lett. 319, 576). Ionisation from those cores is left out.", "on_G₀W₀'s_levels": "The same sum, on ωB97X-D3(BJ)'s orbitals in that basis, with their binding energies from PySCF's G₀W₀ (density-fitted, by analytic continuation), and with no level moved. Each estimates a band of the photoelectron spectrum, without spin–orbit coupling, though beyond about 20 eV a real band often breaks up into satellites. Levels that DFT puts deeper than 40 eV only keep DFT's energies, and are marked so. A level's make-up is Löwdin's, in the free atoms' orbitals.", "dipole_and_polarisability": "ωB97M-V without its VV10 term, in PySCF, with all electrons in x2c-TZVPPall and diffuse functions. The polarisability is the electronic part alone, from the dipole in small static fields."}, "checks_against_measurements": ["On 13 measured peak cross sections of main-group molecules (etchants, CO2 and halides of Si, Ga, Ge and Sn), BEB on Hartree–Fock's levels is off by a mean of 1.54 Å² (20.6%), and it misses the limits that were set beforehand (20% in values, 50% in their differences, and 85% of those with the right sign). Its mean signed error is -9.8%, and its largest is 3.71 Å². Its differences between related molecules are 38% off, and 10 of the 11 that are clearly not zero have the right sign. On those 13, BEB on G₀W₀'s levels is off by 22.7%, and misses the limits too. On 7 more (alcohols, oxides of nitrogen and C2H2), which are too few to judge, the two are off by 12.5% and 20.6%, or 16.1% and 19.5% with a rough value for SiMe4.", "The rates, and the cross sections away from the peak, aren't checked.", "On 240 measured photoelectron bands up to 20 eV, of 50 small closed-shell molecules with no metal (matched in order), G₀W₀ is off by a mean of 0.24 eV (1.6%) and at most 1.0 eV, which passes the limit of 3% that was set beforehand. On 58 measured first bands of closed shells, many with heavy atoms, G₀W₀ is off by a mean of 0.15 eV (1.3%) and at most 0.5 eV, which passes the limit of 3% that was set beforehand. Radicals' aren't checked.", "On 16 measured polarisabilities (of hydrides, halides, three metallocenes and OsO4), ωB97M-V is off by a mean of 0.31 Å³ (3.6%), which passes the limit of 6% that was set beforehand, as do its trends. It had no case like this one, so this counts as unchecked."], "vertical_ionisation_energy_eV": {"ωB97M-V": 9.64, "PBE0-D3(BJ)": 9.28, "r²SCAN-D4": 9.05, "B2GP-PLYP-D3(BJ)": 9.8, "CCSD(T)": 9.82}, "Hartree–Fock_orbitals_[binding_eV,kinetic_eV,electrons]": [[10.9, 36.9, 4, "moved to the ionisation energy"], [11.5, 21.7, 2], [12.9, 36.7, 2], [13.1, 44.8, 2], [13.4, 40.9, 2], [14.2, 25.8, 4], [14.7, 25.8, 4], [15.2, 25.3, 4], [15.6, 26.9, 2], [17.5, 35.8, 2], [24.8, 32.9, 4], [25.8, 31.3, 2], [28.2, 120.9, 10], [34.4, 72.3, 2], [97.7, 89.6, 6], [145.0, 59.7, 2], [304.4, 435.9, 6], [558.0, 794.5, 2]], "BEB_cross_section_Å²": {"10 eV": 0.0925, "12 eV": 0.689, "15 eV": 2.25, "20 eV": 6.46, "30 eV": 12.2, "50 eV": 17.0, "70 eV": 18.1, "100 eV": 17.7, "200 eV": 14.2, "500 eV": 8.45, "1000 eV": 5.17}, "its_peak": {"eV": 75, "Å²": 18.1}, "BEB_rate_coefficient_for_Maxwellian_electrons_m³_per_s": {"kT = 2 eV": {"value": 4e-16, "with_the_methods'_highest_and_lowest_ionisation_energies": [3.7e-16, 5.3e-16]}, "kT = 3 eV": {"value": 3.4e-15, "with_the_methods'_highest_and_lowest_ionisation_energies": [3.2e-15, 4e-15]}, "kT = 5 eV": {"value": 2.3e-14, "with_the_methods'_highest_and_lowest_ionisation_energies": [2.2e-14, 2.5e-14]}, "kT = 10 eV": {"value": 1.2e-13, "with_the_methods'_highest_and_lowest_ionisation_energies": [1.2e-13, 1.3e-13]}}, "on_G₀W₀'s_levels": {"G₀W₀_levels_[binding_eV,kinetic_eV,electrons,make-up]": [[10.0, 41.9, 4, "46% C 2p, 32% O 2p"], [11.0, 25.7, 2, "51% H 1s"], [11.8, 41.1, 4, "44% O 2p, 22% C 2p"], [12.2, 40.2, 2, "40% O 2p, 22% C 2p"], [13.5, 26.6, 4, "56% C 2p, 38% H 1s"], [13.8, 26.8, 2, "57% C 2p, 35% H 1s"], [14.1, 24.6, 4, "54% C 2p, 34% H 1s"], [14.5, 25.2, 4, "42% C 2p, 28% H 1s"], [15.9, 33.2, 2, "34% O 2p, 20% C 2p"], [21.8, 33.8, 4, "51% C 2s, 38% H 1s"], [22.6, 34.1, 2, "47% C 2s, 32% H 1s"], [24.8, 118.0, 6, "95% In 4d"], [25.1, 120.0, 4, "98% In 4d"], [28.8, 72.8, 2, "72% O 2s"], [85.5, 89.9, 6, "100% In 4p", "DFT's"], [128.6, 60.5, 2, "99% In 4s", "DFT's"], [278.6, 435.5, 6, "99% C 1s", "DFT's"], [521.7, 793.9, 2, "100% O 1s", "DFT's"]], "BEB_cross_section_Å²": {"12 eV": 0.596, "15 eV": 2.75, "20 eV": 7.4, "30 eV": 13.7, "50 eV": 18.9, "70 eV": 19.9, "100 eV": 19.4, "200 eV": 15.5, "500 eV": 9.18, "1000 eV": 5.6}, "its_peak": {"eV": 74, "Å²": 19.9}, "BEB_rate_coefficient_for_Maxwellian_electrons_m³_per_s": {"kT = 2 eV": 4.2e-16, "kT = 3 eV": 3.7e-15, "kT = 5 eV": 2.6e-14, "kT = 10 eV": 1.4e-13}, "agreement": "Its first level, at 10.00 eV, is 4% above ωB97M-V's vertical ionisation energy. Its peak is 10% above that on Hartree–Fock's levels, and its rate at kT = 3 eV is 11% above theirs."}, "in_ωB97M-V": {"dipole_moment_D": 1.6, "mean_polarisability_Å³": 15.1}, "atoms_in_ωB97X-D3(BJ)_Å": "In 0.000 0.000 0.000; H -1.218 -0.703 -0.964; H -0.022 1.222 1.197; C 3.121 -0.679 2.199; Si 3.215 -0.389 0.348; C 4.561 -1.454 -0.389; C 3.604 1.422 0.050; O 1.787 -0.779 -0.354; H 2.887 -1.732 2.423; H 4.076 -0.434 2.691; H 2.341 -0.050 2.662; H 4.352 -2.522 -0.219; H 4.635 -1.294 -1.476; H 5.542 -1.223 0.057; H 3.663 1.640 -1.029; H 2.829 2.073 0.489; H 4.568 1.704 0.504", "run_times": ["ωB97X-D3(BJ) relaxations of a neutral species, with its vibrations, and its single points in four functionals and with spin–orbit coupling, and its ions at that structure, its Hartree–Fock orbitals and its dipole in small fields, in PySCF (17 atoms): 762 s on 8 vCPUs (AMD EPYC).", "ωB97X-D3(BJ) single points of a neutral and its cation, with the neutral's Hartree–Fock orbitals and G0W0 levels, in PySCF (17 atoms): 198 s on 8 vCPUs (Intel Xeon)."]}